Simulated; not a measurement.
{"material": "amorphous Si₈₆B₁₄ oxide", "family": "silicate glasses and oxynitrides", "design": {"base": "Si", "second": "B", "second_percent": 14, "third": null, "third_percent": 0, "fourth": null, "fourth_percent": 0, "nitrogen": 0}, "nominal_atomic_percent": {"B": 4.78, "O": 65.87, "Si": 29.35}, "method": "One cell of this glass, which learned potentials quenched from the melt and DFT then relaxed. One cell's values scatter about the glass's. Springs kept the hot anions from pairing. So fast a quench leaves more disorder than a real glass has, and the composition may really crystallise or unmix. VASP then calculated the cells in r²SCAN+rVV10 at one k-point, without spin. A cell counts as relaxed if no force is over 0.15 eV/Å. A learned potential proposes how the ions follow a strain or a field, and directions in which it slides are pinned. That can leave one cell's modulus a fifth too high. The moduli are Voigt's averages, an upper bound. Neighbours are counted within 1.32 times the cation's usual distance to its three nearest anions, and their means are over the cations. The mean bond length averages each kind of bond's median. The formation energy is from the elements' crystals and molecules, whose runs had their own cutoff and k-meshes, with no correction. The electrons' responses are plain r²SCAN's. The spectrum is of independent electrons on a finer mesh, with the empty bands raised by HSE06's shift. Tauc's line is fitted where α is 30,000 to 200,000 per cm, and no gap is given where it ends well below the cells' lowest transitions. The index is at 633 nm, from ε∞ in a finite field, with that spectrum's dispersion.", "check_against_measurements": {"summary": "Against measurements on dense films and bulk glasses of oxides and oxynitrides, this method's mean error, and its root-mean-square error in a change, were: density 1% low and 5% (45 cases); Young's modulus 18% low and 21% (29 cases); index 1% high and 3% (34 cases); dielectric constant κ 3% low and 37% (76 cases); Tauc gap 13% low and 23% (31 cases, and 1 with no value). Over amorphous materials of all sorts, they were 1% high and 2% for 50 bond lengths, and 1% high and 13% for 53 coordination numbers. No formation energy or thermal conductivity was compared.", "properties": {"density": {"bar": "met", "least_change_taken_as_resolved": "12%"}, "Young's modulus": {"bar": "missed, with an error in a change of 21% (23% among films), against a bar of 11% and 64% for predicting no change", "least_change_taken_as_resolved": "26%"}, "refractive index": {"bar": "missed, with an error in a change of 4.1% among films, against a bar of 3.5% and 19% for predicting no change", "least_change_taken_as_resolved": "7%"}, "dielectric constant κ": {"bar": "missed, with an error in a change of 37% (45% among films), against a bar of 15% and 90% for predicting no change", "least_change_taken_as_resolved": "57%"}, "Tauc gap": {"bar": "missed, with an error in a change of 23%, against a bar of 9% and 39% for predicting no change", "least_change_taken_as_resolved": "26%"}, "mean bond length": {"bar": "missed, with an error in a change of 2.7% among films, against a bar of 2% and 22% for predicting no change", "least_change_taken_as_resolved": "4%"}, "mean coordination number": {"bar": "missed, with an error in a change of 13% (15% among films), against a bar of 10% and 69% for predicting no change", "least_change_taken_as_resolved": "17%"}}}, "atoms_in_the_cell": {"B": 6, "O": 67, "Si": 29}, "density_g_per_cm3": 2.218, "youngs_modulus_gpa": 51.157, "mean_coordination": 3.829, "mean_bond_length_angstrom": 1.585, "formation_energy_ev_per_atom": -2.908, "static_dielectric_constant": 3.747, "refractive_index": 1.471, "tauc_gap_ev": 8.538, "bulk_modulus_gpa": 25.203, "shear_modulus_gpa": 22.018, "electronic_dielectric_constant": 2.143, "hse06_gap_between_levels_at_gamma_ev": 7.447, "failures": [], "structure_from_the_learned_potential": {"cubic_cell_side_angstrom": 11.36, "positions_angstrom": {"B": [[2.003, 3.017, 7.297], [6.724, 1.984, 0.306], [7.491, 7.008, 10.341], [10.33, 0.693, 1.659], [1.641, 9.4, 2.282], [1.7, 2.957, 3.006]], "O": [[0.788, 6.112, 1.48], [1.556, 8.072, 9.051], [0.581, 10.271, 10.234], [4.635, 11.277, 3.919], [5.838, 0.922, 8.418], [7.07, 10.636, 2.934], [7.554, 5.643, 10.28], [2.572, 8.888, 1.412], [6.679, 1.32, 4.428], [3.888, 6.767, 2.214], [10.138, 6.811, 2.915], [2.006, 10.469, 3.091], [10.054, 1.866, 2.296], [5.494, 10.103, 10.117], [1.419, 3.548, 1.808], [10.101, 3.517, 9.1], [3.935, 8.87, 3.66], [2.288, 3.536, 6.071], [5.062, 5.118, 10.441], [7.099, 3.827, 4.373], [7.413, 10.041, 0.446], [2.779, 10.59, 5.57], [10.442, 1.481, 7.462], [2.878, 5.731, 9.003], [2.96, 2.82, 3.514], [1.204, 10.306, 7.719], [10.258, 0.968, 10.056], [8.538, 7.775, 9.888], [0.71, 2.507, 3.811], [3.65, 0.496, 9.73], [7.98, 5.347, 2.47], [0.213, 5.878, 8.772], [7.046, 2.526, 6.661], [6.42, 7.68, 10.85], [5.144, 8.995, 1.235], [8.612, 5.981, 4.883], [0.487, 4.296, 10.821], [3.372, 3.201, 9.869], [6.916, 3.327, 0.096], [3.489, 5.148, 4.393], [8.766, 8.59, 5.4], [6.396, 3.582, 8.906], [9.008, 11.139, 6.039], [0.467, 8.71, 2.414], [8.771, 6.986, 7.441], [1.124, 3.621, 8.151], [2.624, 1.887, 7.759], [10.772, 6.795, 5.88], [8.203, 1.719, 8.874], [6.635, 10.229, 5.487], [7.459, 1.31, 1.232], [10.457, 8.879, 8.484], [5.883, 6.252, 3.976], [4.797, 3.003, 5.398], [1.834, 6.728, 6.764], [1.384, 1.495, 10.181], [10.122, 4.219, 3.521], [5.773, 1.284, 10.98], [0.864, 8.886, 5.529], [5.308, 4.5, 2.481], [2.802, 5.136, 0.213], [1.219, 6.782, 4.034], [0.239, 0.096, 5.574], [7.982, 9.428, 7.753], [9.425, 11.038, 1.694], [0.133, 0.527, 0.944], [9.831, 1.983, 4.945]], "Si": [[1.341, 4.773, 0.76], [0.594, 9.366, 8.892], [9.198, 7.097, 5.884], [2.752, 1.781, 9.387], [6.371, 2.672, 5.216], [7.813, 11.115, 1.585], [10.22, 0.826, 6.004], [10.475, 2.655, 3.631], [6.497, 4.404, 10.299], [0.349, 7.101, 2.678], [0.896, 7.279, 5.553], [4.49, 5.724, 3.265], [3.332, 10.336, 4.072], [3.52, 4.791, 10.18], [6.662, 4.951, 3.308], [9.261, 5.572, 3.443], [0.283, 0.437, 10.696], [0.132, 4.324, 9.232], [8.949, 8.278, 8.424], [1.637, 6.592, 8.385], [1.269, 10.332, 6.106], [6.232, 11.164, 4.207], [8.063, 9.846, 6.169], [9.781, 1.939, 8.861], [3.391, 3.589, 4.881], [6.121, 9.202, 11.321], [6.828, 2.196, 8.207], [3.948, 8.374, 2.1], [5.241, 0.312, 9.805]]}}, "structure_relaxed_by_dft": {"cubic_cell_side_angstrom": 11.346, "positions_angstrom": {"B": [[1.993, 3.016, 7.282], [6.721, 1.97, 0.311], [7.492, 6.994, 10.335], [10.326, 0.685, 1.676], [1.626, 9.413, 2.262], [1.696, 2.943, 3.003]], "O": [[0.781, 6.114, 1.475], [1.569, 8.071, 9.039], [0.58, 10.259, 10.24], [4.634, 11.255, 3.895], [5.817, 0.928, 8.385], [7.075, 10.606, 2.943], [7.561, 5.629, 10.279], [2.558, 8.895, 1.391], [6.673, 1.308, 4.435], [3.877, 6.765, 2.189], [10.127, 6.816, 2.931], [2.001, 10.481, 3.071], [10.031, 1.85, 2.32], [5.503, 10.088, 10.089], [1.413, 3.553, 1.815], [10.077, 3.51, 9.09], [3.898, 8.857, 3.648], [2.29, 3.54, 6.059], [5.065, 5.105, 10.442], [7.097, 3.811, 4.331], [7.415, 10.011, 0.447], [2.772, 10.593, 5.559], [10.436, 1.456, 7.479], [2.878, 5.722, 9.0], [2.96, 2.784, 3.51], [1.207, 10.319, 7.722], [10.236, 0.969, 10.077], [8.534, 7.77, 9.88], [0.703, 2.502, 3.813], [3.642, 0.493, 9.726], [7.971, 5.355, 2.445], [0.21, 5.883, 8.761], [7.049, 2.548, 6.65], [6.415, 7.663, 10.845], [5.128, 9.002, 1.225], [8.592, 5.971, 4.879], [0.484, 4.292, 10.805], [3.373, 3.195, 9.847], [6.918, 3.317, 0.114], [3.473, 5.129, 4.352], [8.763, 8.58, 5.396], [6.397, 3.576, 8.907], [8.98, 11.135, 6.032], [0.457, 8.715, 2.403], [8.77, 6.971, 7.438], [1.113, 3.626, 8.134], [2.601, 1.877, 7.747], [10.765, 6.775, 5.864], [8.187, 1.698, 8.863], [6.613, 10.202, 5.489], [7.45, 1.283, 1.237], [10.457, 8.874, 8.468], [5.87, 6.236, 3.955], [4.801, 3.009, 5.386], [1.842, 6.713, 6.756], [1.374, 1.499, 10.17], [10.106, 4.221, 3.511], [5.779, 1.281, 10.948], [0.864, 8.878, 5.545], [5.299, 4.495, 2.44], [2.8, 5.123, 0.22], [1.232, 6.793, 4.022], [0.225, 0.094, 5.564], [7.974, 9.412, 7.749], [9.428, 11.006, 1.696], [0.151, 0.535, 0.966], [9.817, 2.005, 4.971]], "Si": [[1.333, 4.77, 0.762], [0.604, 9.366, 8.891], [9.191, 7.082, 5.879], [2.744, 1.776, 9.375], [6.375, 2.672, 5.202], [7.816, 11.078, 1.591], [10.2, 0.829, 6.01], [10.454, 2.658, 3.642], [6.501, 4.393, 10.303], [0.347, 7.108, 2.671], [0.903, 7.27, 5.548], [4.478, 5.714, 3.233], [3.319, 10.335, 4.058], [3.523, 4.781, 10.175], [6.653, 4.941, 3.275], [9.243, 5.574, 3.436], [0.283, 0.44, 10.702], [0.121, 4.324, 9.216], [8.952, 8.268, 8.418], [1.644, 6.588, 8.378], [1.266, 10.332, 6.108], [6.226, 11.139, 4.205], [8.049, 9.831, 6.166], [9.763, 1.928, 8.868], [3.388, 3.576, 4.865], [6.115, 9.188, 11.302], [6.821, 2.196, 8.191], [3.93, 8.372, 2.081], [5.236, 0.311, 9.779]]}}, "run_times": ["melt and quench on the learned potential PET-MAD-S 1.6 (with VASP's single points, to correct its pressure), 4 runs (97 to 100 atoms): 2,689 to 5,242 s each on 4 vCPUs (AMD EPYC, Intel Xeon).", "r²SCAN+rVV10 relaxation in VASP, 6 runs (97 to 102 atoms): 244 to 503 s each on 16 vCPUs (AMD EPYC).", "r²SCAN response to a field in VASP, 4 runs (97 to 102 atoms): 822 to 2,490 s each on 16 vCPUs (AMD EPYC).", "r²SCAN+rVV10 force constants in VASP, 4 runs (97 to 102 atoms): 440 to 667 s each on 16 vCPUs (AMD EPYC).", "r²SCAN+rVV10 elastic constants in VASP, 6 runs (97 to 102 atoms): 660 to 1,147 s each on 16 vCPUs (AMD EPYC, Intel Xeon).", "HSE06 levels in VASP, 4 runs (97 to 102 atoms): 103 to 166 s each on 16 vCPUs (AMD EPYC).", "r²SCAN optical spectrum in VASP, 4 runs (97 to 102 atoms): 359 to 606 s each on 16 vCPUs (AMD EPYC, Intel Xeon).", "melt and quench on the learned potential PET-MAD-S 1.6, 2 runs (102 atoms): 3,012 to 3,127 s each on 4 vCPUs (Intel Xeon).", "r²SCAN response to a field in VASP (again, by damped steps, as the Born charges had missed their sum rule), 3 runs (97 to 102 atoms): 1,709 to 2,538 s each on 16 vCPUs (AMD EPYC)."]}